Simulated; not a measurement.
{"formula": "Cs2NaErF6", "space_group": "Fm-3m", "property": "Seebeck coefficient against doping and temperature", "of": {"carriers": "electrons"}, "method": {"name": "Boltzmann equation at a constant relaxation time, on HSE06's bands without spin–orbit coupling, as our own script fitted them to its levels and r²SCAN's", "program": "Our DFT code and BoltzTraP2 26.3.1", "known_error": "In our only tests with gaps over 1 eV in r²SCAN, on three oxides and TiCoSb, whose gaps reach 2.2 eV, it fell short of all 14 measured coefficients, typically by a third. Those tests were with spin–orbit coupling."}, "notes": ["BoltzTraP2 interpolated the bands from 46 k-points that symmetry leaves distinct, and misses further points near the edges by about 3 meV.", "Each mass is that of one parabolic band with as many electrons and the same conductivity or Seebeck coefficient.", "While one sign of carrier conducts, the coefficient depends on how the relaxation time changes with energy, and not on its length. The second set of values has scattering in proportion to the density of states, which in doped crystals missed measurements by more, nearly always falling short, and sometimes had the wrong sign.", "The highest power factor is sought among the dopings of 10¹⁷ to 10²¹ per cm³ that give the coefficient the carriers' own sign, and leave the Fermi level within 0.5 eV of the gap.", "Doping only moves the Fermi level in the static crystal's bands, which is crude at 10²¹ per cm³. Phonon drag and polarons are left out, and whether the crystal can be so doped or so heated isn't calculated.", "The remaining notes are on the crystal's structure and ground state.", "Er is calculated as trivalent, with its 4f electrons held in the core, so their moment and levels are left out. Its PAW file is pslibrary's, regenerated with an added f projector that was set by agreement with VASP.", "The gap in r²SCAN is usually too narrow, but the 4f levels that are left out, above all Pr's and Tb's, can really lie inside a wide gap, and make the real one narrower still."], "caution": "Some of these results are doubtful; see the notes after them.", "structure": {"cell": {"a": 8.986}, "sites": [["Cs", "8c", 0.25, 0.25, 0.25], ["Na", "4a", 0, 0, 0], ["Er", "4b", 0.5, 0.5, 0.5], ["F", "24e", 0.2608, 0, 0]], "relaxed_in": "r²SCAN", "starting_structure": "a calculated one from the Materials Project"}, "values": {"net_doping_per_cm3": [1e+18, 1e+19, 1e+20, 1e+21], "seebeck_coefficient_microvolt_per_K": {"300 K": [-390, -201, -62, null], "600 K": [-481, -285, -115, null], "900 K": [-534, -337, -155, null]}, "seebeck_coefficient_with_scattering_by_density_of_states_microvolt_per_K": {"300 K": [-342, -159, -40, null], "600 K": [-432, -239, -80, null], "900 K": [-484, -289, -114, null]}, "conductivity_over_relaxation_time_1e18_per_ohm_m_s": {"300 K": [0.062, 0.62, 5.9, null], "600 K": [0.06, 0.6, 5.8, null], "900 K": [0.059, 0.59, 5.7, null]}, "fermi_level_above_the_conduction_band_bottom_eV": {"300 K": [-0.05, 0.02, 0.17, null], "600 K": [-0.16, -0.03, 0.15, null], "900 K": [-0.29, -0.1, 0.13, null]}, "conductivity_mass_in_electron_masses": {"300 K": [0.46, 0.46, 0.48, null], "600 K": [0.47, 0.47, 0.48, null], "900 K": [0.48, 0.48, 0.49, null]}, "seebeck_mass_in_electron_masses": {"300 K": [0.45, 0.45, 0.46, null], "600 K": [0.45, 0.45, 0.46, null], "900 K": [0.46, 0.46, 0.46, null]}, "highest_power_factor_over_relaxation_time_1e10_W_per_m_K2_s": {"300 K": 2.8, "600 K": 7.8, "900 K": 14}, "doping_at_that_power_factor_per_cm3": {"300 K": 3e+19, "600 K": 8e+19, "900 K": 1e+20}, "seebeck_coefficient_at_that_power_factor_microvolt_per_K": {"300 K": -130, "600 K": -132, "900 K": -137}, "gap_of_these_bands_eV": 9.29}, "ground_state": {"method": "r²SCAN", "program": "our DFT code", "energy_above_hull_meV_per_atom": 0, "magnetic_order_without_4f_moments": "none"}, "notes_on_the_results": {"notes": ["The bands are r²SCAN's, corrected by a fit to HSE06's own levels at 43 k-points. Near the edges the fit misses a point that is left out of it by about 4 meV, on average.", "The bands have a gap of 9.29 eV, against a gap of 8.09 eV in r²SCAN. The 4f electrons of Er are held in the core. That leaves out their moments, which would scatter the carriers, and their levels, which may lie in the gap and trap them.", "Within 0.3 eV of their bottom, the conduction bands have minima at Γ (one valley).", "These bands leave out spin–orbit coupling, which our DFT code can't give with the PAW files that we made to hold 4f in the core. It would change the coefficient wherever it splits or moves a band's edge. In VASP's r²SCAN, the bands have a gap of 8.06 eV with it, and a gap of 8.10 eV without.", "A null Seebeck coefficient at one doping is where the Fermi level would lie over 0.5 eV beyond the gap, which wasn't calculated."]}, "run_times": {"this_property": ["Our DFT code, r²SCAN single point with band energies, 5 runs (10 atoms, 4×4×4 k-mesh): from 5 s (bands at 16 k-points) to 10 s (bands at 45 k-points) on 4 vCPUs (AMD EPYC), summing to 31 s.", "Gaussian-process model of a hybrid's correction to the bands, 3 runs: 1 to 2 s each on 4 vCPUs (Intel Xeon), summing to 5 s.", "Our DFT code, HSE06 single point with band energies, 2 runs (10 atoms, 3×3×3 k-mesh, light settings): 45 s (bands at 11 k-points) and 64 s (bands at 28 k-points) on 16 vCPUs (AMD EPYC).", "BoltzTraP2, band interpolation and Boltzmann transport (10 atoms, 18 bands, 46 irreducible k-points): 9 s on 4 vCPUs (Intel Xeon).", "BoltzTraP2, band interpolation and search for valleys (10 atoms, 18 bands, 46 irreducible k-points): 3 s on 4 vCPUs (Intel Xeon).", "Together these used 32 vCPU-minutes."]}}